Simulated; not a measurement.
{"formula": "Pt9InAl2", "space_group": "P4/mmm", "property": "relaxed structure and formation energy", "method": {"name": "r²SCAN", "program": "our DFT code", "known_error": "On alloys and other crystals with few anions or none in our tests, it missed measured formation enthalpies by 0.05 eV per atom and volumes by 1.5% on average. Its competing phases and elements may have used any of our builds. Put on one zero, their energies agreed within 0.13 meV per atom in nine of ten, but about one magnetic run in fifty ended in another state."}, "notes": ["A learned potential took the relaxation's first steps, and DFT finished it. No distortion of lower symmetry was looked for, except any that an order of spins or orbitals brings, so the crystal may be unstable against one.", "The values with spin–orbit coupling rest on a further run, with no atom moved. All the others leave it out. In our tests on six compounds, our DFT code and VASP differed by 0.01 eV per atom on average in the coupling's effect on the formation energy.", "The hull is built from a list of measured and predicted phases of these elements, in the same method. Most of those were relaxed by a learned potential and then loosely by DFT, which in a few left the potential's cell as it was.", "In our tests the cohesive energies of 22 transition metals missed by 0.4 eV per atom on average, and a compound carries its elements' errors in proportion.", "The states at the Fermi level are averaged over about 0.1 eV.", "A label such as Pt1 counts that element's sites, in the structure's order.", "The formation energy is relative to fcc Pt, tetragonal In and fcc Al.", "Our list of phases has no other structure of this formula, so none was compared."], "values": {"formation_energy_eV_per_atom": -0.623, "energy_above_hull_meV_per_atom": 13, "cohesive_energy_eV_per_atom": 5.68, "band_gap_eV": 0.0, "states_at_fermi_level_per_eV_per_atom": 0.68, "unenhanced_sommerfeld_coefficient_mJ_per_K2_per_mol_of_atoms": 1.6, "density_g_per_cm3": 17.51, "volume_Å3_per_atom": 15.21, "magnetic_order": "none", "formation_energy_with_spin_orbit_eV_per_atom": -0.598, "band_gap_with_spin_orbit_eV": 0.0, "states_at_fermi_level_with_spin_orbit_per_eV_per_atom": 0.63, "dimensions_of_bonding": 3, "is_polar": false, "nearest_neighbours_Å": {"Pt–Al": 2.71, "Pt–Pt": 2.74, "Pt–In": 2.78}, "neighbours": {"Pt1": "4 In at 2.78 Å and 8 Pt at 2.87 Å [cuboctahedron]", "Pt2": "8 Pt (4 at 2.74 and 4 at 2.78 Å) and 4 Al at 2.77 Å [cuboctahedron]", "Pt3": "8 Pt at 2.74 Å and 4 Al at 2.78 Å [cuboctahedron]", "Pt4": "2 Al at 2.71 Å, 8 Pt (2 at 2.74, 4 at 2.78 and 2 at 2.87 Å) and 2 In at 2.87 Å [cuboctahedron]", "In": "12 Pt (4 at 2.78 and 8 at 2.87 Å) [cuboctahedron]", "Al": "12 Pt (4 at 2.71, 4 at 2.77 and 4 at 2.78 Å) [cuboctahedron]"}, "shortest_distances_of_other_pairs_Å": {"Al–Al": 3.89, "In–In": 3.93, "In–Al": 3.96}, "lowest_mixture_of_other_formulas": [{"formula": "Pt3Al", "space_group": "P4/mbm", "share_of_atoms": 0.667, "formation_energy_eV_per_atom": -0.736, "structure_is_from": "the Materials Project"}, {"formula": "Pt3In", "space_group": "Pm-3m", "share_of_atoms": 0.333, "formation_energy_eV_per_atom": -0.433, "structure_is_from": "the Materials Project"}], "energy_above_that_mixture_meV_per_atom": 13}, "structure": {"cell": {"a": 3.931, "c": 11.81}, "sites": [["Pt", "1a", 0, 0, 0], ["Pt", "2e", 0, 0.5, 0.5], ["Pt", "2g", 0, 0, 0.3384], ["Pt", "4i", 0, 0.5, 0.1772], ["In", "1c", 0.5, 0.5, 0], ["Al", "2h", 0.5, 0.5, 0.3352]], "relaxed_in": "r²SCAN", "before_relaxation": {"source": "a calculated one from the Alexandria database", "space_group": "P4/mmm", "cell": {"a": 3.965, "c": 11.901}, "sites": [["Pt", "1a", 0, 0, 0], ["Pt", "2e", 0, 0.5, 0.5], ["Pt", "2g", 0, 0, 0.3385], ["Pt", "4i", 0, 0.5, 0.1776], ["In", "1c", 0.5, 0.5, 0], ["Al", "2h", 0.5, 0.5, 0.3354]]}}, "notes_on_the_results": {"notes": ["The relaxed crystal is itself among the listed phases, one from Alexandria.", "No lower state came from starting with parallel spins."]}, "run_times": {"relaxation_and_ground_state": ["The learned potential PET-MAD, first guess at the structure, which DFT may not use (12 atoms): 13 s on 4 vCPUs (AMD EPYC).", "Our DFT code, r²SCAN single point, 5 runs (12 atoms): from 10 s (243 k-points, light settings) to 19 s (486 k-points) on 4 vCPUs (AMD EPYC), summing to 75 s.", "Our DFT code, r²SCAN relaxation (12 atoms, 196 k-points, 4 steps): 8 s on 16 vCPUs (AMD EPYC).", "Our DFT code, r²SCAN single point with band energies (12 atoms, 256 k-points, bands at 126 k-points): 10 s on 16 vCPUs (AMD EPYC).", "Our DFT code, r²SCAN single point with density of states (12 atoms, 128 k-points, 1,024-point k-mesh for the density of states): 17 s on 16 vCPUs (AMD EPYC).", "Our DFT code, r²SCAN+SOC single point with density of states (12 atoms, 128 k-points, 1,024-point k-mesh for the density of states): 28 s on 16 vCPUs (AMD EPYC).", "Together these used 23 vCPU-minutes."]}}